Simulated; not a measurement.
{"formula": "Cs3Ag2HP4O14", "space_group": "P-1", "property": "relaxed structure and formation energy", "method": {"name": "r²SCAN", "program": "dft", "known_error": "On oxides and halides in our tests, it missed measured formation enthalpies by 0.07 eV per atom and volumes by 1% on average. Its competing phases and elements may have used any of our builds. Put on one zero, their energies agreed within 0.13 meV per atom in nine of ten, but about one magnetic run in fifty ended in another state."}, "notes": ["The hull is built from a list of measured and predicted phases of these elements, in the same method. Most of those were relaxed by a learned potential and then loosely by DFT, which in a few left the potential's cell as it was.", "In our tests the cohesive energies of 22 transition metals missed by 0.4 eV per atom on average, and a compound carries its elements' errors in proportion.", "A label such as Cs1 counts that element's sites, in the structure's order.", "The formation energy is relative to bcc Cs, fcc Ag, H₂ molecules, black P (measured enthalpies usually start from red P or else from white P, which lies higher) and O₂ molecules.", "Our list of phases has no other structure of this formula, so none was compared.", "Its gap is called direct or indirect in the zone of the magnetic cell, which is twice as large as the crystal's primitive cell and folds its bands.", "r²SCAN can choose the wrong magnetic order, or give one to a crystal that really has none."], "caution": "Some of these results are doubtful; see the notes after them.", "structure": {"cell": {"a": 5.6, "b": 6.157, "c": 13.532, "alpha": 94.75, "beta": 99.8, "gamma": 115.43}, "sites": [["Cs", "1a", 0, 0, 0], ["Cs", "2i", 0.2048, 0.8458, 0.5773], ["Ag", "2i", 0.0125, 0.7343, 0.2715], ["H", "1e", 0.5, 0.5, 0], ["P", "2i", 0.4151, 0.4759, 0.3289], ["P", "2i", 0.442, 0.6899, 0.1476], ["O", "2i", 0.2537, 0.1477, 0.8129], ["O", "2i", 0.281, 0.6298, 0.3664], ["O", "2i", 0.2978, 0.2215, 0.3505], ["O", "2i", 0.2736, 0.3815, 0.632], ["O", "2i", 0.2793, 0.8243, 0.1699], ["O", "2i", 0.357, 0.4561, 0.2049], ["O", "2i", 0.366, 0.5814, 0.0345]], "relaxed_in": "r²SCAN", "before_relaxation": {"source": "a calculated one from the Open Quantum Materials Database", "space_group": "P-1", "cell": {"a": 5.65, "b": 5.888, "c": 13.054, "alpha": 91.66, "beta": 100.48, "gamma": 117.11}, "sites": [["Cs", "1a", 0, 0, 0], ["Cs", "2i", 0.2092, 0.8606, 0.5695], ["Ag", "2i", 0.0025, 0.7226, 0.2691], ["H", "1e", 0.5, 0.5, 0], ["P", "2i", 0.4034, 0.4527, 0.3323], ["P", "2i", 0.4436, 0.7012, 0.145], ["O", "2i", 0.2499, 0.1255, 0.8127], ["O", "2i", 0.2725, 0.6115, 0.37], ["O", "2i", 0.2822, 0.1815, 0.3583], ["O", "2i", 0.2827, 0.3958, 0.6277], ["O", "2i", 0.2877, 0.8434, 0.1682], ["O", "2i", 0.3474, 0.4422, 0.2035], ["O", "2i", 0.3714, 0.5978, 0.0276]]}}, "values": {"formation_energy_eV_per_atom": -1.988, "energy_above_hull_meV_per_atom": 7, "cohesive_energy_eV_per_atom": 4.63, "band_gap_eV": 0.94, "gap_is_direct": true, "least_direct_gap_eV": 0.94, "density_g_per_cm3": 3.91, "volume_Å3_per_atom": 17.03, "magnetic_order": "antiferromagnetic", "kind_of_order_is_decided_in_this_method": true, "net_moment_μB_per_formula_unit": 0.0, "dimensions_of_bonding": 3, "is_polar": false, "nearest_neighbours_Å": {"H–O": 1.2, "P–O": 1.49, "Ag–O": 2.13, "Cs–O": 3.0}, "neighbours": {"Cs1": "12 O at 3.09 to 3.93 Å [4 more O at 4.63 to 4.75 Å]", "Cs2": "11 O at 3.00 to 3.97 Å and 1 Ag at 3.88 Å [2 more O at 4.42 to 4.53 Å]", "Ag": "5 O (4 at 2.13 to 2.16 and 1 at 2.73 Å) [distorted AgO₅ square pyramid; 2 more O at 3.23 to 3.26 Å]", "H": "2 O at 1.20 Å (180° apart)", "P1 and P2": "4 O at 1.49 to 1.64 Å", "O1": "1 P at 1.53 Å, 1 Ag at 2.13 Å (P–O–Ag 123°) and 2 Cs at 3.12 and 3.46 Å", "O2 and O4": "1 P at 1.54 Å, 1 Ag at 2.15 to 2.16 Å (P–O–Ag 125 to 126°) and 3 Cs at 3.16 to 3.28 Å", "O3": "1 P at 1.49 Å, 1 Ag at 2.73 Å and 3 Cs (1 at 3.00, 1 at 3.01 and 1 at 3.97 Å)", "O5": "1 P at 1.52 Å, 1 Ag at 2.13 Å (P–O–Ag 125°) and 1 Cs at 3.09 Å", "O6": "2 P at 1.62 and 1.64 Å (124° apart) and 1 Cs at 3.40 Å", "O7": "1 H at 1.20 Å, 1 P at 1.53 Å and 3 Cs (1 at 3.21, 1 at 3.52 and 1 at 3.93 Å)"}, "shortest_distances_of_other_pairs_Å": {"Cs–P": 3.63}, "lowest_mixture_of_other_formulas": [{"formula": "CsPO3", "space_group": "P2_1/c", "share_of_atoms": 0.417, "formation_energy_eV_per_atom": -2.452, "structure_is_from": "the Materials Project"}, {"formula": "Ag2PO4", "space_group": "Fddd", "share_of_atoms": 0.292, "formation_energy_eV_per_atom": -1.335, "structure_is_by_analogy": true}, {"formula": "Cs2H2P2O7", "space_group": "C2/c", "share_of_atoms": 0.271, "formation_energy_eV_per_atom": -2.152, "structure_is_from": "the Materials Project"}, {"formula": "O2", "space_group": "C2/m", "share_of_atoms": 0.021, "formation_energy_eV_per_atom": -0.028, "structure_is_from": "the Materials Project"}], "energy_above_that_mixture_meV_per_atom": 7}, "notes_on_the_results": {"notes": ["DFT reaches this structure both by itself and after a learned potential has taken the relaxation's first steps. No distortion of lower symmetry was looked for, except any that an order of spins or orbitals brings, so the crystal may be unstable against one.", "Through its 5 O, Ag shares corners with 5 P. Through its 4 O, P1 shares corners with 3 Ag and 1 P (P–O–P 124°). Through its 4 O, P2 shares corners with 2 Ag and 1 P (P–O–P 124°). That count leaves out Cs.", "Without a U, the gap in r²SCAN of a compound with moments on an open d shell can be several times too narrow."]}, "run_times": {"relaxation_and_ground_state": ["The learned potential PET-MAD, first guess at the structure, which DFT may not use (24 atoms): 14 s on 4 vCPUs (Intel Xeon).", "r²SCAN single point, 36 runs: from 8 s (24 atoms, 32 k-points, spin-polarised, light settings) to 2.0 min (48 atoms, 64 k-points, spin-polarised) on 16 vCPUs, summing to 14 min.", "r²SCAN relaxation, 6 runs (spin-polarised): from 14 s (24 atoms, 30 k-points, 2 steps) to 1.8 min (48 atoms, 24 k-points, 9 steps) on 16 vCPUs (Intel Xeon), summing to 5.1 min.", "r²SCAN single point with band energies, 3 runs (48 atoms, 64 k-points, spin-polarised): from 2.2 min (bands at 60 k-points) to 3.5 min (bands at 107 k-points) on 16 vCPUs (Intel Xeon), summing to 8.8 min.", "Together these used 7.6 vCPU-hours."]}}